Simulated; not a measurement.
{"formula": "Y2Cu4InGe3", "space_group": "P-4m2", "property": "optical response and colour of a metal", "method": {"name": "r²SCAN", "program": "dft", "known_error": "In our tests on 21 metals, its reflectance near 633 nm missed the measured one by 4 percentage points in the median, but by 19 to 28 in copper, TiN and AuAl₂, and in an earlier test by 38 in VN."}, "notes": ["The spectrum is that of independent particles, without local fields or spin–orbit coupling. The free electrons' damping isn't calculated, but taken as 0.1 eV. The transitions between bands are smeared by 0.1 eV, and their lifetimes, which would smooth peaks and dips, are left out.", "A reflectance is a flat surface's at normal incidence, and the colour is that of its mirror reflection in daylight. They and ε are means over polarisations. The film is free-standing and has that mean ε, and the sunlight is AM1.5G. The sphere is far smaller than the wavelength, and a value for a range is a mean over photon energy. The dip is the lowest clear local minimum from 390 to 750 nm, and its place is only rough.", "r²SCAN puts the filled d bands of Cu too high, so any transitions from them begin too low, in a true metal by some tenths of an eV.", "The lowest plasmon is taken as the first energy at which ε₁ rises through zero with an ε₂ under 2, or under 5 if that zero is sharp. The strongest peak of energy loss can lie far higher. Over 8 eV ε₁ often grazes zero, so the plasmon can be many eV wide, and another zero could have counted. Its energy hasn't been tested against measurement."], "values": {"unscreened_plasma_energy_of_free_electrons_eV": 4.63, "least_unscreened_plasma_energy_over_polarisations_eV": 3.69, "polarisation_of_plasmon_and_onset": "across c", "lowest_plasmon_eV": 14.76, "interband_onset_eV": null, "reflectance_percent": {"450 nm": 50, "550 nm": 53, "633 nm": 50, "650 nm": 50}, "permittivity_at_633_nm": {"ε1": 4.0, "ε2": 19}, "dip_in_reflectance": {"wavelength_nm": 740, "reflectance_percent": 47}, "interband_ε2": {"0.5 eV": 44, "0.75 eV": 40, "1 eV": 24, "1.25 eV": 17, "1.5 eV": 15, "2 eV": 19, "3 eV": 14, "5 eV": 7.9}, "colour_CIELAB": {"L*": 77, "a*": -2, "b*": 1, "C*": 3}, "sunlight_absorbed_by_an_opaque_piece_percent": 43, "daylight_through_a_10_nm_film_percent": 23, "width_of_hyperbolic_range_eV": 0.0, "absorption_of_a_small_sphere_in_water_um2_per_um3": {"400 to 700 nm": 15, "700 to 1350 nm": 7.3}, "mean_interband_ε2_from_800_to_2500_nm": 27}, "structure": {"cell": {"a": 4.073, "c": 10.514}, "sites": [["Y", "2g", 0, 0.5, 0.2309], ["Cu", "1a", 0, 0, 0], ["Cu", "1b", 0.5, 0.5, 0], ["Cu", "2g", 0, 0.5, 0.649], ["In", "1c", 0.5, 0.5, 0.5], ["Ge", "1d", 0, 0, 0.5], ["Ge", "2g", 0, 0.5, 0.8711]], "relaxed_in": "r²SCAN", "starting_structure": "a calculated one from the Alexandria database"}, "ground_state": {"method": "r²SCAN", "program": "dft", "energy_above_hull_meV_per_atom": 41, "magnetic_order": "none"}, "notes_on_the_results": {"notes": ["The free electrons' plasma energy is 4.63 eV (5.0 across c and 3.7 along c). The plasmon is given for light polarised across c, where the crystal conducts best. That polarisation's ε₁ first rises through zero at 1.57 eV, but with an ε₂ of 15 that is too damped to count as a plasmon. The lowest zero that is sharp, or has little loss, is the plasmon at 14.76 eV.", "Up to 8 eV, the mean ε₂ of the transitions between bands has a local peak of 20 at 2.2 eV. For light polarised across c, the ε₂ of the transitions between bands is already over 1 at 0.3 eV, the lowest energy that is looked at, so no onset is given. A clear window, in which it stays under 1 just above the plasmon, is looked for only where the plasmon lies under 5 eV.", "The absorption of a small sphere of it in water has no strong, clear peak between 0.5 and 5 eV, but rises to 66 μm² per μm³ by 5 eV. The sphere's plasmon needs ε₁ near −3.5 and a small ε₂.", "From 2.27 eV to 3.77 eV, ε₁ is negative for one polarisation and positive for another, and that is the widest of several such stretches. But to count as hyperbolic it has to be larger in size than ε₂ in both, and no such range is 0.05 eV wide. Within that stretch it comes nearest at 3.60 eV, where ε is −2.1 + 12i across c and 0.99 + 12i along c."]}, "run_times": {"this_property": ["r²SCAN single point with independent-particle optics (10 atoms, 324 k-points, 162-point k-mesh for the optics, 140 bands, k·p interpolation between the k-points): 2.1 min on 4 vCPUs (Intel Xeon)."]}}